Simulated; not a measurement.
{"series": "Binding of C₈H₄O₄²⁻, to give M(II) with 1 × phthalate, at a net charge of 0", "what_changes": "the element M", "about": "These values are gathered from the members' own records, and the series may have further members that aren't given here. A pair of members is compared in the methods that have both. The methods disagree on it if two put it in opposite orders, each by more than any stated margin, and it's otherwise too close to tell if one is within that margin. Signs are counted likewise. A percentage is null where the mean size is within the margin. Agreement between methods doesn't show that they're right.", "quantities": [{"quantity": "log₁₀ K of binding, with 12 outer waters", "methods_and_checks": ["Single points in def2-TZVPD and SMD water, with any CCSD(T) in a local approximation (DLPNO) and near its basis limit, on B3LYP-D4's structures and vibrations of the lowest forms that a learned potential proposed, at 25 °C. Any CCSD(T) has ωB97M-V's outer waters. All methods share their arrangements, which scatter by about 6 kJ/mol a solute, so small differences between members may be chance. Against 553 binding constants that were measured, or follow from measured constants, ωB97M-V's values with 12 outer waters were 2.5 powers of ten off on average (50% of their mean size), with a mean error of +1.8. The other methods' average misses were: PBE0-D3(BJ) 3.3, r²SCAN-D4 2.9, CCSD(T) 2.5 (on 131). Between like-charged cases that differ only in the ion or the ligand, the 2741 changes were off by 67% of their measured mean size, and 92% of the 1754 of a power of ten or more had the right sign. Within one oxidation state, the 2708 changes were off by 67% of their measured mean size, and 92% of the 1736 of a power of ten or more had the right sign. The check of ωB97M-V, whose marks were 2 powers of ten, 50% and 85%, was missed."], "members": [{"member": "Co", "note": "[Co(H₂O)₆]²⁺ + C₈H₄O₄²⁻ ⇌ [Co(C₈H₄O₄)(H₂O)₅] + H₂O.", "ωB97M-V": 3.1, "PBE0-D3(BJ)": 4.1, "r²SCAN-D4": 3.7}, {"member": "Ni", "note": "[Ni(H₂O)₆]²⁺ + C₈H₄O₄²⁻ ⇌ [Ni(C₈H₄O₄)(H₂O)₅] + H₂O.", "ωB97M-V": 7.7, "PBE0-D3(BJ)": 8.2, "r²SCAN-D4": 8.2}, {"member": "Cu", "note": "[Cu(H₂O)₆]²⁺ + C₈H₄O₄²⁻ ⇌ [Cu(C₈H₄O₄)(H₂O)₄] + 2 H₂O.", "ωB97M-V": 6.8, "PBE0-D3(BJ)": 8.0, "r²SCAN-D4": 7.6}, {"member": "Zn", "note": "[Zn(H₂O)₆]²⁺ + C₈H₄O₄²⁻ ⇌ [Zn(C₈H₄O₄)(H₂O)₅] + H₂O.", "ωB97M-V": 4.7, "PBE0-D3(BJ)": 4.8, "r²SCAN-D4": 4.5}], "agreement": {"margin": 0.5, "all methods": {"on_each_member's_sign": {"agree": 4, "disagree": 0}, "on_each_pair's_order": {"agree": 5, "disagree": 0, "too_close_to_tell": 1}}, "PBE0-D3(BJ) against ωB97M-V": {"on_each_member's_sign": {"agree": 4, "disagree": 0}, "on_each_pair's_order": {"agree": 5, "disagree": 0, "too_close_to_tell": 1}, "mean_difference": 0.7, "mean_absolute_difference_as_percent_of_the_mean_size": 12.6, "mean_absolute_difference_in_changes_between_members_as_percent_of_their_mean_size": 23.9}, "r²SCAN-D4 against ωB97M-V": {"on_each_member's_sign": {"agree": 4, "disagree": 0}, "on_each_pair's_order": {"agree": 6, "disagree": 0}, "mean_difference": 0.425, "mean_absolute_difference_as_percent_of_the_mean_size": 9.4, "mean_absolute_difference_in_changes_between_members_as_percent_of_their_mean_size": 19.5}}}, {"quantity": "log₁₀ K of binding, with no outer waters", "methods_and_checks": ["Single points in def2-TZVPD and SMD water, with any CCSD(T) in a local approximation (DLPNO) and near its basis limit, on B3LYP-D4's structures and vibrations of the lowest forms that a learned potential proposed, at 25 °C. Each species' form was chosen by ωB97M-V, allowing for outer waters, and so needn't be its lowest without them, or in another method. Against 553 binding constants that were measured, or follow from measured constants, ωB97M-V's values with no outer waters were 9.3 powers of ten off on average (185% of their mean size), with a mean error of +9.3. The other methods' average misses were: PBE0-D3(BJ) 10.0, r²SCAN-D4 10.1, LC-ωPBE-D3(BJ) 10.4, CCSD(T) 9.1 (on 188). Between like-charged cases that differ only in the ion or the ligand, the 2741 changes were off by 121% of their measured mean size, and 93% of the 1754 of a power of ten or more had the right sign. Within one oxidation state, the 2708 changes were off by 120% of their measured mean size, and 93% of the 1736 of a power of ten or more had the right sign. The check of ωB97M-V, whose marks were 2 powers of ten, 50% and 85%, was missed."], "members": [{"member": "Co", "note": "[Co(H₂O)₆]²⁺ + C₈H₄O₄²⁻ ⇌ [Co(C₈H₄O₄)(H₂O)₅] + H₂O.", "ωB97M-V": 11.7, "PBE0-D3(BJ)": 12.4, "r²SCAN-D4": 13.2, "LC-ωPBE-D3(BJ)": 11.3}, {"member": "Ni", "note": "[Ni(H₂O)₆]²⁺ + C₈H₄O₄²⁻ ⇌ [Ni(C₈H₄O₄)(H₂O)₅] + H₂O.", "ωB97M-V": 12.4, "PBE0-D3(BJ)": 13.3, "r²SCAN-D4": 14.0, "LC-ωPBE-D3(BJ)": 12.2}, {"member": "Cu", "note": "[Cu(H₂O)₆]²⁺ + C₈H₄O₄²⁻ ⇌ [Cu(C₈H₄O₄)(H₂O)₅] + H₂O.", "ωB97M-V": 13.6, "PBE0-D3(BJ)": 14.7, "r²SCAN-D4": 16.0, "LC-ωPBE-D3(BJ)": 13.6}, {"member": "Zn", "note": "[Zn(H₂O)₆]²⁺ + C₈H₄O₄²⁻ ⇌ [Zn(C₈H₄O₄)(H₂O)₅] + H₂O.", "ωB97M-V": 10.9, "PBE0-D3(BJ)": 11.6, "r²SCAN-D4": 12.2, "LC-ωPBE-D3(BJ)": 10.5}], "agreement": {"margin": 0.5, "all methods": {"on_each_member's_sign": {"agree": 4, "disagree": 0}, "on_each_pair's_order": {"agree": 6, "disagree": 0}}, "PBE0-D3(BJ) against ωB97M-V": {"on_each_member's_sign": {"agree": 4, "disagree": 0}, "on_each_pair's_order": {"agree": 6, "disagree": 0}, "mean_difference": 0.85, "mean_absolute_difference_as_percent_of_the_mean_size": 7.0, "mean_absolute_difference_in_changes_between_members_as_percent_of_their_mean_size": 15.9}, "r²SCAN-D4 against ωB97M-V": {"on_each_member's_sign": {"agree": 4, "disagree": 0}, "on_each_pair's_order": {"agree": 6, "disagree": 0}, "mean_difference": 1.7, "mean_absolute_difference_as_percent_of_the_mean_size": 14.0, "mean_absolute_difference_in_changes_between_members_as_percent_of_their_mean_size": 38.6}, "LC-ωPBE-D3(BJ) against ωB97M-V": {"on_each_member's_sign": {"agree": 4, "disagree": 0}, "on_each_pair's_order": {"agree": 6, "disagree": 0}, "mean_difference": -0.25, "mean_absolute_difference_as_percent_of_the_mean_size": 2.1, "mean_absolute_difference_in_changes_between_members_as_percent_of_their_mean_size": 15.9}}}, {"quantity": "the product's shortest bond from the centre to that ligand, in Å", "methods_and_checks": ["B3LYP-D4 in C-PCM water, with no outer waters. Each species' form was chosen by ωB97M-V, allowing for outer waters, and so needn't be its lowest without them, or in another method."], "members": [{"member": "Co", "note": "In [Co(C₈H₄O₄)(H₂O)₅].", "B3LYP-D4": 2.044}, {"member": "Ni", "note": "In [Ni(C₈H₄O₄)(H₂O)₅].", "B3LYP-D4": 2.016}, {"member": "Cu", "note": "In [Cu(C₈H₄O₄)(H₂O)₅].", "B3LYP-D4": 1.944}, {"member": "Zn", "note": "In [Zn(C₈H₄O₄)(H₂O)₅].", "B3LYP-D4": 2.039}]}]}